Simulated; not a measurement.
{"formula": "Sc4SnSbO", "space_group": "Cmcm", "property": "Mössbauer parameters", "of": {"nucleus": "121Sb"}, "method": {"name": "r²SCAN", "program": "dft", "known_error": "In our tests its isomer shifts missed 16 measured ones by 0.5 mm/s on average, and its quadrupole couplings missed 83 measured ones of various elements, three of them Sb's, by 10% in the median."}, "notes": ["The parameters are for atoms at rest. Velocities are for the γ ray of 37.13 keV. The coupling is eQVzz, for the ground level's tabulated quadrupole moment Q of −543 mb (Stone, IAEA, INDC(NDS)-0833, 2021).", "The isomer shift is against InSb, from the density at the nucleus by a straight line that is fitted to the measured shifts of 16 sites. In our tests that line put InSb itself at +0.47 mm/s, and not at zero. How well it ranks similar crystals hasn't been tested.", "Spin–orbit coupling is left out, which can move the gradients at and beside Sn and Sb. In our tests it moved some heavy elements' by next to nothing, and Bi's in Bi₂Se₃ by over half."], "structure": {"cell": {"a": 5.993, "b": 15.697, "c": 5.991}, "sites": [["Sc", "4c", 0, 0.0786, 0.25], ["Sc", "4c", 0, 0.4215, 0.25], ["Sc", "8d", 0.25, 0.25, 0], ["Sn", "4c", 0, 0.609, 0.25], ["Sb", "4c", 0, 0.8908, 0.25], ["O", "4c", 0, 0.2508, 0.25]], "relaxed_in": "r²SCAN", "starting_structure": "a calculated one from the Alexandria database"}, "values": {"sites": {"Sb": {"isomer_shift_mm_per_s": 1.98, "quadrupole_coupling_mm_per_s": 0.43, "Vzz_1e21_V_per_m2": -0.99, "asymmetry": 0.2, "Vzz_axis": "along b (towards a neighbouring Sc)"}}}, "ground_state": {"method": "r²SCAN", "program": "dft", "energy_above_hull_meV_per_atom": 81, "magnetic_order": "none"}, "notes_on_the_results": {"notes": ["By Löwdin's projections, Sb's valence shell holds 1.55 s and 4.07 p electrons, of which the p orbital along the axis of Vzz holds 1.36 electrons, and the two across it 1.35 each on average. These counts move charge from anions to cations, so they compare only between sites with like neighbours, and to about 0.03 electron. In our tests an imbalance of under 0.2 electron followed the gradient poorly. In a few test crystals an s electron was worth about −19 mm/s of shift, and a p electron +1."]}, "run_times": {"this_property": ["r²SCAN single point with electric field gradients, 2 runs (14 atoms): 18 s (420 k-points) and 26 s (672 k-points) on 16 vCPUs (Intel Xeon).", "r²SCAN single point (14 atoms, 420 k-points, spin-polarised): 99 s on 16 vCPUs (Intel Xeon).", "Together these used 38 vCPU-minutes."]}}